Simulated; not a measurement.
{"formula": "YCo3Cu2", "space_group": "P6/mmm", "property": "optical response and colour of a metal", "method": {"name": "r²SCAN", "program": "dft", "known_error": "In our tests on 21 metals, its reflectance near 633 nm missed the measured one by 4 percentage points in the median, but by 19 to 28 in copper, TiN and AuAl₂, and in an earlier test by 38 in VN."}, "notes": ["The spectrum is that of independent particles, without local fields or spin–orbit coupling. The free electrons' damping isn't calculated, but taken as 0.1 eV. The transitions between bands are smeared by 0.1 eV, and their lifetimes, which would smooth peaks and dips, are left out.", "A reflectance is a flat surface's at normal incidence, and the colour is that of its mirror reflection in daylight. They and ε are means over polarisations. The film is free-standing and has that mean ε, and the sunlight is AM1.5G. The sphere is far smaller than the wavelength, and a value for a range is a mean over photon energy.", "r²SCAN puts the filled d bands of Cu too high, so any transitions from them begin too low, in a true metal by some tenths of an eV. These are the figures of the magnetic order that is given, and can change much with that order. The plasma energy and colour can be far off if the moments are false.", "The lowest plasmon is taken as the first energy at which ε₁ rises through zero with an ε₂ under 2, or under 5 if that zero is sharp. The strongest peak of energy loss can lie far higher. Over 8 eV ε₁ often grazes zero, so the plasmon can be many eV wide, and another zero could have counted. Its energy hasn't been tested against measurement.", "The remaining notes are on the crystal's structure and ground state.", "r²SCAN puts the magnetic metals Cr, Fe and Co too low in energy beside many of their compounds, so one that has been made can seem unstable, most of all where that element is among its competing phases.", "r²SCAN can give a metal moments that are too large, or that the real one lacks, and can choose the wrong order."], "structure": {"cell": {"a": 4.872, "c": 4.11}, "sites": [["Y", "1a", 0, 0, 0], ["Co", "3g", 0.5, 0, 0.5], ["Cu", "2c", "1/3", "2/3", 0]], "relaxed_in": "r²SCAN", "starting_structure": "a calculated one from the Alexandria database"}, "values": {"unscreened_plasma_energy_of_free_electrons_eV": 3.33, "polarisation_of_plasmon_and_onset": "none, as they are those of the mean ε", "lowest_plasmon_eV": 10.37, "interband_onset_eV": null, "reflectance_percent": {"450 nm": 56, "550 nm": 58, "633 nm": 58, "650 nm": 58}, "permittivity_at_633_nm": {"ε1": -2.0, "ε2": 26}, "interband_ε2": {"0.5 eV": 51, "0.75 eV": 47, "1 eV": 47, "1.25 eV": 33, "1.5 eV": 25, "2 eV": 25, "3 eV": 13, "5 eV": 6.7}, "plasmonic_quality_−ε1/ε2_at_633_nm": 0.08, "colour_CIELAB": {"L*": 81, "a*": 0, "b*": 2, "C*": 2}, "sunlight_absorbed_by_an_opaque_piece_percent": 40, "daylight_through_a_10_nm_film_percent": 21, "width_of_hyperbolic_range_eV": 0.0, "absorption_of_a_small_sphere_in_water_um2_per_um3": {"400 to 700 nm": 15, "700 to 1350 nm": 4.8}, "mean_interband_ε2_from_800_to_2500_nm": 40}, "ground_state": {"method": "r²SCAN", "program": "dft", "energy_above_hull_meV_per_atom": 43, "magnetic_order": "antiferromagnetic"}, "notes_on_the_results": {"notes": ["The free electrons' plasma energy is 3.33 eV (3.3 across c and 3.4 along c). The mean ε₁ first rises through zero at 0.61 eV, but with an ε₂ of 52 that is too damped to count as a plasmon. The lowest zero that is sharp, or has little loss, is the plasmon at 10.37 eV.", "The mean ε₂ of the transitions between bands is already over 1 at 0.3 eV, the lowest energy that is looked at, so no onset is given. A clear window, in which it stays under 1 just above the plasmon, is looked for only where the plasmon lies under 5 eV.", "At 633 nm, depending on the polarisation, it reflects 56% across c and 64% along c, a contrast of 8 points.", "The absorption of a small sphere of it in water has no strong, clear peak between 0.5 and 5 eV, but rises to 73 μm² per μm³ by 5 eV. The sphere's plasmon needs ε₁ near −3.5 and a small ε₂.", "From 1.41 eV to 1.82 eV, ε₁ is negative for one polarisation and positive for another, and that is the widest of several such stretches. But to count as hyperbolic it has to be larger in size than ε₂ in both, and no such range is 0.05 eV wide. Within that stretch it comes nearest at 1.49 eV, where ε is −3.3 + 27i across c and 2.9 + 24i along c."]}, "run_times": {"this_property": ["r²SCAN single point with independent-particle optics (12 atoms, 600 k-points, 194 bands, k·p interpolation between the k-points, spin-polarised): 1.8 min on 16 vCPUs (AMD EPYC)."]}}